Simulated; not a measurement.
{"formula": "SrBi2Nb2O9", "space_group": "Cmc2_1", "property": "point defect", "of": {"defect": "Li on Sr's site"}, "method": {"name": "HSE06 supercell at one k-point, with the atoms held where r²SCAN left them after a search in PBEsol, and corrected for its size", "program": "VASP 6.6.1, with our DFT code for the band gap and the permittivities, and pydefect 0.10.1 for the correction"}, "notes": ["Charges from +1 to −1 were calculated, in a supercell of 112 atoms whose images lie 11.2 Å apart. There, at one mean-value k-point, away from Γ, VASP relaxed eleven defect structures with PBEsol, and then, with r²SCAN, the best at each charge that the defect held. A relaxation stops, often at its first step in the second functional, once it is predicted to gain under 4 meV more in the first or 8 meV in the second, and that gain is counted. One that runs out of steps may have up to 50 meV left. The size correction (after Kumagai and Oba) uses a static permittivity of 49 to 185 by axis.", "This Li has no valence electron left to give once the defect's charge is −1, so at +1 the further holes are on the host's atoms. Only the nearest neighbours are listed, so longer bonds may be left out.", "In such a compound of Bi and Nb, HSE06's gap may be too wide as well as too narrow, and the levels' depths err with it."], "caution": "Some of these results are doubtful; see the notes after them.", "values": {"host_band_gap_eV": 3.64, "stable_charges": [1, -1], "transition_levels": [{"charges": "+1/-1", "above_valence_band_eV": 0.85, "below_conduction_band_eV": 2.79}]}, "structure": {"cell": {"a": 24.981, "b": 5.573, "c": 5.591}, "sites": [["Sr", "4a", 0, 0.25, 0], ["Bi", "8b", 0.1998, 0.2188, 0.078], ["Nb", "8b", 0.0835, 0.2504, 0.4966], ["O", "4a", 0, 0.297, 0.4636], ["O", "8b", 0.0675, 0.0188, 0.7378], ["O", "8b", 0.0847, 0.4754, 0.1987], ["O", "8b", 0.1567, 0.1833, 0.4613], ["O", "8b", 0.2501, 0.479, 0.2829]], "relaxed_in": "r²SCAN", "starting_structure": "a calculated one from the Materials Project"}, "ground_state": {"method": "r²SCAN", "program": "our DFT code", "energy_above_hull_meV_per_atom": 0, "magnetic_order": "none"}, "notes_on_the_results": {"notes": ["VASP then ran HSE06 on four of the defect's structures and on the perfect cell, with the atoms held. Those are the states that were stable in r²SCAN or might become so, and the hybrid hasn't tested any other charge. The valence-band top is the perfect cell's highest level, moved by r²SCAN's step from its k-point to the true top, and the gap of 3.6 eV is HSE06's by our DFT code. These values leave out spin–orbit coupling, which widens the ground state's gap by 0.02 eV.", "As the Fermi level rises through the gap, the defect's charge goes from +1 to −1. (+1/−1) lies 0.85 eV above the valence-band top and 2.79 eV below the conduction-band bottom. It takes more than one electron at once (negative U), and there the charge 0 lies 0.21 eV higher.", "Counting from the valence-band top, the study from r²SCAN's energies, in the same gap, has (+1/−1) at 0.76 eV.", "At a charge of −1, it has 6 O at 2.16 to 2.78 Å, where Sr had 10 O at 2.53 to 3.05 Å (of which 4 O are now 3.15 to 3.32 Å away), and lies 0.7 Å off the site. At a charge of +1, it has 9 O at 2.07 to 2.85 Å, where Sr had 10 O at 2.53 to 3.05 Å (of which 1 O is now 3.46 Å away), and lies 0.4 Å off the site, and one O atom has moved 1.2 Å towards the defect's site, and two O have formed a bond of 1.51 Å.", "At a charge of +1, HSE06 leaves a force of 0.9 eV/Å, net of any in the perfect cell, on an atom, so that state might gain up to some tenths of an eV by relaxing.", "The remaining notes are on the crystal's structure and ground state.", "Without spin–orbit coupling, a wide gap in r²SCAN of an oxide of Bi is typically within about 10% of the measured edge of absorption."], "on_the_method": {"known_error": "Only two deep acceptors' levels were checked, which were 0.06 and 0.13 eV deeper than measured."}}, "run_times": {"this_property": ["Our DFT code, r²SCAN single point (28 atoms, 36 k-points): 16 s on 4 vCPUs (Intel Xeon 6975P-C).", "Our DFT code, HSE06 single point (28 atoms, 36 k-points): 2.2 min on 16 vCPUs (AMD EPYC).", "Our DFT code, HSE06 single point with band energies (28 atoms, 36 k-points, bands at 1 k-point): 3.3 min on 16 vCPUs (AMD EPYC).", "Our DFT code, r²SCAN single point with band energies (28 atoms, 72 k-points, bands at 4 k-points): 15 s on 16 vCPUs (AMD EPYC).", "Our DFT code, r²SCAN DFPT Γ-point phonons, permittivity and Born charges with their ground state (28 atoms, 48 k-points, further k-points of its own for the field's response): 3.0 min on 16 vCPUs (AMD EPYC).", "pydefect, finite-size charge corrections, 29 runs: 2 to 5 s each on 4 vCPUs, summing to 88 s.", "Its runs, timed or not, include those on the perfect crystal, and the semilocal search for the defect's structures."]}}